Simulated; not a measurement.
{"formula": "NbFeIrZn", "space_group": "F-43m", "property": "magnetic moments under pressure", "method": {"name": "r²SCAN, from cells of slightly less and more volume with the shape and atoms relaxed, at 0 K", "program": "dft", "known_error": "In our tests of r²SCAN on three strongly magnetic metals, the net moment's fall with pressure was within 12% of the measured one in two of them, but three times too small in YFe₂, and in 29 crystals whose d ln m/d ln V was 1 or more, another meta-GGA found no magnetic order in half, and typically differed by a factor of two in the rest."}, "notes": ["The values leave out spin–orbit coupling.", "The remaining notes are on the crystal's structure and ground state.", "r²SCAN puts the magnetic metals Cr, Fe and Co too low in energy beside many of their compounds, so one that has been made can seem unstable, most of all where that element is among its competing phases.", "r²SCAN can give a metal moments that are too large, or that the real one lacks, and can choose the wrong order."], "caution": "Some of these results are doubtful; see the notes after them.", "values": {"log_moment_slope_with_log_volume": 1.4, "hydrostatic_bulk_modulus_GPa": 196}, "structure": {"cell": {"a": 6.127}, "sites": [["Nb", "4a", 0, 0, 0], ["Fe", "4c", 0.25, 0.25, 0.25], ["Ir", "4d", 0.75, 0.75, 0.75], ["Zn", "4b", 0.5, 0.5, 0.5]], "relaxed_in": "r²SCAN", "starting_structure": "a calculated one from the Open Quantum Materials Database"}, "ground_state": {"method": "r²SCAN", "program": "dft", "energy_above_hull_meV_per_atom": 77, "magnetic_order": "antiferromagnetic"}, "notes_on_the_results": {"notes": ["Those differ slightly, which adds to the error of any difference between the runs, and can by itself fail a check.", "With 2% less and more volume (steps of 0.02 in ln V), and the shape and atoms relaxed, in the same magnetic order, the pressure changes by +4.08 and −3.76 GPa, which is a bulk modulus of 196 GPa.", "The integral of the spin density's size, which is 0.82 μB per atom, changes by −2.94% when squeezed and by +2.66% when stretched, so d ln m/d ln V is 1.40.", "Its elastic constants didn't settle whether the structure is mechanically stable, and these results are for it with its symmetry kept.", "The remaining notes are on the crystal's structure and ground state.", "In its magnetic order, a distortion strains the crystal by up to 1.1%, which is averaged out in the structure that is given."]}, "run_times": {"this_property": ["r²SCAN relaxation in a fixed cell, 5 runs (8 atoms, 768 k-points, spin-polarised, 1 step): 31 to 88 s each on 16 vCPUs, summing to 5.0 min.", "r²SCAN relaxation in a fixed cell, 2 runs (8 atoms, 768 k-points, spin-polarised, 1 step): 18 to 26 s each on 16 vCPUs (Intel Xeon).", "Together these used 92 vCPU-minutes."]}}